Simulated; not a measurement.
{"film": "amorphous In–Ga oxide (In:Ga = 2:1)", "defect": "one added F", "series": "Added F atoms in amorphous In–Ga oxide (In:Ga = 2:1), from site to site", "method": "Plane-wave PAW DFT in our DFT code, at the one k-point (¼, ¼, ¼) and at the film's own fixed lattice. r²SCAN found the structures, with the middle of a smooth cutoff at 330 eV in the searches and then at 540 eV. HSE06, DD-PBE0 and HISS are single points at those structures, at 510 eV. DD-PBE0 has 1/ε∞ = 0.259 of exact exchange, by the film's calculated ε∞, and HISS is a double range-separated hybrid. An even number of electrons was relaxed without spin, and then tested for a lower magnetic state in r²SCAN, but not in the hybrids. \"HSE06, relaxed\" is no single point, but has each structure converged again in HSE06. At each charge DFT relaxed starting structures about the site. Where a first round of those gave a form of the wanted sort, with an even number of electrons, a learned potential proposed more. The lowest form of that sort was taken, which needn't be the lowest in the cell. Where hops were searched, it then settled, step by step, into any lower minimum that it reaches with its charge kept, either over less than 0.2 eV or, if that minimum is no hop away, by a way no higher than its lowest hop. The film wasn't annealed about it. Only the ion F⁻ was searched, between the film's atoms or in the place of an O that it pushes out. The first starts lay within about 3.5 Å of the chosen O, and were followed wherever they relaxed to. A formation energy has the Fermi level at the same method's conduction edge, counts F from ½F₂ at rest, and has Kumagai and Oba's correction for a charge's images. The edges are from a 2×2×2 mesh through Γ. Electrons that spread over more than a quarter of the atoms are the band's, and give no value. Atoms' charges and spins, lengths and harmonic wavenumbers are r²SCAN's, the last with all but the defect's own atoms held. A free energy adds the ideal gases, those atoms' modes and an O₂'s spin states, less the chosen O's three modes for each O of the film that those atoms include or replace, and no other change in the film's vibrations or edges. To see whether the glass itself had relaxed, each of r²SCAN's forms was undone and relaxed, which can miss a gain. A form one hop away wasn't, and may include one. It's the end of a hop that was recorded, and others may end lower. In, Ga and Zn count as bonded to O, F or N within 2.65, 2.35 and 2.5 Å, and to Cl within 0.35 more. Two anions are bonded within 2.1 Å, or 2.3 with Cl. A metal's count of O leaves out an added O₂. Its bond to O is broken or made if it passes that length by 0.15 Å on both sides. Coordinates are in Å from the middle of the defect's anions, or from the O that has most of a lone hole, as are a form's distances to the chosen site and to other forms. The film's change leaves out any atom that is added or taken out, with its bonds.", "film's_making": "The film is modelled by 8 cubic, periodic and stoichiometric cells of 180 atoms, with no surface and no hydrogen of their own. A learned potential cooled each from a melt, at 10 K/ps from 1,900 to 700 K, at no pressure. r²SCAN relaxed the cells to zero pressure, though a cube keeps a shear stress of about 1 GPa, and aged them: it put a vacancy (neutral, and +2) or a proton at each O, or a hydride beside each metal atom, relaxed, undid that and relaxed again, and kept any form that was over 0.04 eV lower with no O–O or metal–metal bond. A wider search can still find lower ones. A sputtered or ALD film isn't made so, and its structure may differ.", "known_errors": "At 30 sites of ten such defects in three compositions, r²SCAN's search was repeated with up to twice the starts and other random shakes. Of their 55 forms, 51 kept their energy within 0.05 eV. The other four differed by 0.3 to 0.5 eV (20 to 35% of r²SCAN's mean gap), two each way, so a search can miss a lower form. In cells four times as large, relaxed again in r²SCAN at the lower cutoff and with no new search, 55 formation energies moved by 0.13 eV, and 39 levels by 0.12 (root mean squares; both about 9% of that gap). Those of charged added O, of two holes and of two trapped electrons moved by up to 0.5. At the same structures, 16 r²SCAN levels differed in VASP by 0.04 eV, and 47 formation energies by 0.08 (root mean squares; 3 and 6% of that gap).", "lab_check": "No energy or level of this defect in an amorphous film was compared with a measurement, so those and their trends with composition are unchecked. In crystals, the enthalpies of making ZnF₂ and GaF₃ from their metals' oxides and F₂, with O₂ given off, were compared with measured ones, at 298 K and with r²SCAN's harmonic modes. HSE06's were 2.5% off (0.05 eV for each F; a root mean square), within our bar of 0.2 eV, r²SCAN's and DD-PBE0's 3%, and HISS's 6%. HSE06's gap of amorphous InGaZnO₄ is 21% under measured ones, and DD-PBE0's and HISS's are 8 to 9% over.", "cell": {"atoms": "In48 Ga24 O108", "side_Å": 13.21, "film's_density_g/cm³": 6.44}, "site": "cell 7, site 137, an O that was chosen at random, apart from its cell's others", "cell's_gap_eV": {"r²SCAN": 1.38, "HSE06": 2.38, "DD-PBE0": 3.15, "HISS": 3.3, "HSE06, relaxed": 2.45}, "calculated_static_permittivity_in_the_correction": 14.8, "charges": [{"charge": "−1", "starting_structures": "45", "it_is": "a fluoride ion", "its_anions": [{"atom": "F", "its_metals_(and_how_many_O_each_has)": "Ga at 1.98 Å (4 O), In at 2.25 Å (6 O)", "Bader_charge_e": -0.8}], "from_the_chosen_site_Å": 4.09, "film's_change": {"furthest_move": "O by 1.18 Å", "move_over_0.5_Å": "9 O and 5 In", "bonds_broken": "5 In–O", "bonds_made": "8 In–O and 3 Ga–O"}, "atoms_within_3.5_Å_xyz": "F 0.00 0.00 0.00; Ga -0.64 0.39 -1.83; In 0.57 -1.75 1.29; O -2.37 0.06 -1.04; O 0.57 -0.86 -2.41; O -1.55 -1.24 1.74; O 2.29 -0.33 1.29; In -0.92 0.45 2.79; O -0.40 2.26 -1.89; O -0.46 -2.92 -0.44; O -1.85 1.83 1.52; In -2.36 -1.92 -0.28; Ga -2.93 1.38 0.15; O 2.05 2.54 0.46", "its_own_atoms'_wavenumbers_cm⁻¹": [370, 245, 217], "formation_energy_eV": {"r²SCAN": -2.53, "HSE06": -2.29, "DD-PBE0": -2.63, "HISS": -2.66, "HSE06, relaxed": -2.44}, "of_which_the_images'_correction_in_r²SCAN_eV": 0.06, "to_add_for_a_free_energy_eV": {"against": "1 bar of F₂"}}], "notes": ["At charge −1, the film doesn't go back once the defect is undone, but in r²SCAN stays 0.22 eV over where it began."], "note_on_the_runs": "A run of rough relaxations has up to four, with the time of all and the steps of the longest.", "run_times": ["rough r²SCAN relaxations of a search, in our DFT code, 14 runs (180 to 181 atoms): 92 to 1,796 s each on 4 vCPUs (AMD EPYC, Intel Xeon).", "relaxations with a learned potential, and not DFT (181 atoms): 8 s on one shared H100.", "r²SCAN relaxation and single point, in our DFT code, 2 runs (180 to 181 atoms): 197 to 301 s each on 8 vCPUs (AMD EPYC).", "single points in HSE06, DD-PBE0, HISS, with the search for lower states, in our DFT code (181 atoms): 44 s on one H100.", "HSE06 relaxation and single point, in our DFT code (181 atoms): 42 s on one H100.", "r²SCAN force constants by finite differences, in our DFT code, 2 runs (180 to 181 atoms): 193 to 239 s each on 8 vCPUs (AMD EPYC).", "the molecule F₂ in each method, with its modes, in our DFT code (2 atoms): 170 s on 8 vCPUs (AMD EPYC).", "rough r²SCAN relaxations of a search, in our DFT code (180 atoms): 7 s on one H200.", "r²SCAN relaxation and single point, in our DFT code (180 atoms): 15 s on one H200.", "single points in HSE06, DD-PBE0, HISS, with the search for lower states, in our DFT code (180 atoms): 40 s on one H200.", "HSE06 relaxation and single point, in our DFT code (180 atoms): 25 s on one H200.", "single points in r²SCAN, HSE06, DD-PBE0, HISS, with the search for lower states, in our DFT code (180 atoms): 129 s on one H200.", "single points in HSE06, with the search for lower states, in our DFT code (180 atoms): 40 s on one H200."]}